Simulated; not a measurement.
{"formula": "LaAl4", "space_group": "I4/mmm", "property": "phonon-limited electrical resistivity", "method": {"name": "Harmonic phonons and their coupling to the electrons by linear response in r²SCAN, without spin–orbit coupling, and then the Boltzmann equation, whose result our own script scales to the converged plasma energy", "program": "dft", "known_error": "In our tests it gave 0.35 to 1.6 times the measured resistivities of 37 compounds, and typically 0.85 times."}, "notes": ["The mesh of phonons stands for a supercell 12 Å wide. The electrons' smearing of 0.4 eV, with which the phonons were calculated, can hide a weak charge-density wave. For the sums over the Fermi surface, the phonons and their coupling were interpolated onto a much denser mesh.", "The resistivity that is given without an axis is the inverse of the conductivity's mean over directions, the mean free path is a mean too, and the plasma energy a root mean square.", "In our tests on 20 superconductors, λ in r²SCAN was typically 1.5 times the value inferred from experiment."], "values": {"resistivity_300K_microohm_cm": 24, "resistivity_by_axis_300K_microohm_cm": {"a": 26, "c": 20}, "resistivity_rise_300K_percent_per_K": 0.37, "resistivity_77K_microohm_cm": 3.8, "resistivity_of_8nm_wire_along_best_of_three_axes_300K_microohm_cm": 33, "current_weighted_mean_free_path_300K_nm": 6.4, "drude_lifetime_300K_fs": 8.0, "electronic_thermal_conductivity_by_wiedemann_franz_300K_W_per_m_K": 31, "plasma_energy_eV": 5.1, "plasma_energy_by_axis_eV": {"a": 4.9, "c": 5.5}, "root_mean_square_fermi_speed_1e6_m_per_s": 0.64, "states_of_both_spins_at_fermi_level_per_eV_per_atom": 0.51, "electron_phonon_coupling_lambda": 0.53, "transport_electron_phonon_coupling": 0.54, "phonon_energy_below_which_half_of_the_transport_coupling_lies_meV": 14, "phonon_energy_below_which_half_of_the_resistivity_at_77K_lies_meV": 11}, "structure": {"cell": {"a": 4.366, "c": 11.133}, "sites": [["La", "2a", 0, 0, 0], ["Al", "4d", 0, 0.5, 0.25], ["Al", "4e", 0, 0, 0.3846]], "relaxed_in": "r²SCAN", "starting_structure": "a calculated one from the Materials Project"}, "ground_state": {"method": "r²SCAN", "program": "dft", "energy_above_hull_meV_per_atom": 5, "magnetic_order": "none"}, "notes_on_the_results": {"notes": ["In μΩ cm, the resistivity is 1207 times the transport coupling, λ_tr, over the square of the plasma energy in eV, times 0.95 for how fully 300 K excites the phonons, and times 1.00 for the rest: the current favours the states that scatter least, and the bands change within kT of the Fermi level. The rise with temperature and the value at 77 K are by Ziman's formula, which at 77 K lay 10 to 80% above the full Boltzmann equation in our tests.", "The wire is a square one along c, the best of three directions at right angles, whose walls scatter every electron diffusely. Wires in other directions may differ: in our two tests on cubic metals, they gave up to 7% more in NiAl, and about twice as much in ReO₃.", "The mean free path isn't scaled to the converged plasma energy, and its convergence with the mesh for the Fermi surface wasn't checked. With an eighth of the points on the mesh for the Fermi surface, the resistivity comes out 2% higher, and changes by up to 3% along single directions, and the wire's differs by 5%. The full mesh's density of states is within 3% of the converged one. The phonons' own mesh wasn't refined. At q = (0.5, 0, 0.5) in the reciprocal axes of the cell that is given, where a distortion would double the primitive cell, the phonons are merely interpolated, so an instability there could be missed.", "The remaining notes are on the crystal's structure and ground state.", "The crystal's relaxation began in space group Imm2 with 15 atoms in the primitive cell, and ended within 0.03 Å of the higher symmetry of space group I4/mmm."]}, "run_times": {"this_property": ["r²SCAN single point, 2 runs (5 atoms): 5 s (100 k-points) and 6 s (864 k-points) on 4 vCPUs (Intel Xeon).", "r²SCAN relaxation (5 atoms, 400 k-points, 4 steps): 5 s on 4 vCPUs (Intel Xeon 6975P-C).", "r²SCAN DFPT electron–phonon coupling with its ground state, Boltzmann resistivity and Eliashberg equations (5 atoms, 432 k-points, 16-point q-mesh, 8,192-point fine k- and q-mesh): 33 min on 16 vCPUs (AMD EPYC).", "Together these used 8.9 vCPU-hours."]}}